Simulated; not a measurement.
{"formula": "Mg4Ni2In3", "space_group": "C2/m", "property": "orbital make-up of the electronic states", "method": {"name": "r²SCAN, with Löwdin's projections of the states", "program": "our DFT code", "known_error": "In our tests on 61 crystals, our DFT code and VASP agreed within 0.05 eV on a centre and 1 point on a share nine times in ten, but another choice of orbitals often changes a share by 10 to 60% of itself, and typically moves a centre by 0.1 eV, or by 0.3 for an early metal's d and 0.7 for a metal's p."}, "notes": ["Our DFT code projects the states on free atoms' orbitals, made orthogonal by Löwdin's method, and our own script averages over energy, so counts and shares are approximate.", "A shell's centre is the mean energy of the middle 80% of its filled states, over all its element's atoms, and its marks are the means around their 10% and 90% points. Its count includes its share of the bonds, so a formally empty shell has one too.", "Energies are from the Fermi level, and states are counted down to −12 eV, or −17 for In 5s and In 5p. A shell may have gaps between its marks, so its centre is a mean and needn't be a level. Weight in a distant band can pull a mark far out, and the centre too.", "Densities of states are of both spins, and are converged to about 5%, except beside narrow peaks and in dips. Those at the Fermi level are averaged over about 0.1 eV, so beside a steep edge they take in its tail.", "The rest of the states lies in shells that aren't named, such as most elements' outer s, or in no orbital, as between the atoms. Most metals' empty p shells aren't projected on, so their neighbours' counts and shares take in part of that weight.", "These states are calculated without spin–orbit coupling, which would split In 5p."], "structure": {"cell": {"a": 13.8, "b": 4.384, "c": 5.723, "beta": 97.47}, "sites": [["Mg", "4i", 0.217, 0, 0.1685], ["Mg", "4i", 0.4167, 0, 0.6485], ["Ni", "4i", 0.4054, 0, 0.1076], ["In", "2a", 0, 0, 0], ["In", "4i", 0.145, 0, 0.6603]], "relaxed_in": "r²SCAN", "starting_structure": "a calculated one from the Alexandria database"}, "values": {"filled_shells": {"Ni 3d": {"electrons_per_atom": 9.0, "centre_eV": -1.73, "lower_mark_eV": -2.6, "upper_mark_eV": -1.0}, "In 5s": {"electrons_per_atom": 1.4, "centre_eV": -5.9, "lower_mark_eV": -8.5, "upper_mark_eV": -2.1}, "In 5p": {"electrons_per_atom": 3.0, "centre_eV": -2.92, "lower_mark_eV": -6.3, "upper_mark_eV": -0.6}}, "states_at_the_fermi_level_per_eV_per_atom": 0.29, "mean_states_per_eV_per_atom_in_ranges_from_the_fermi_level": {"−1.5 to 0 eV": 0.75, "−0.3 to 0 eV": 0.31, "0 to 0.3 eV": 0.29, "0 to 1.5 eV": 0.31}, "shares_at_the_fermi_level_percent": {"In 5p": 44, "Ni 3d": 27, "In 5s": 6, "the rest": 23}, "states_at_the_fermi_level_per_eV_per_atom_of_its_element": {"Ni 3d": 0.35, "In 5s": 0.048, "In 5p": 0.38}}, "ground_state": {"method": "r²SCAN", "program": "our DFT code", "energy_above_hull_meV_per_atom": 25, "magnetic_order": "none"}, "notes_on_the_results": {"notes": ["Within 1.5 eV of the Fermi level the density of states, per eV and atom and averaged over about 0.1 eV, is highest (1.91) at −1.45 eV. It stays above half of that from −2.43 to −1.18 eV, which reaches beyond those 1.5 eV. Within 1.5 eV of the Fermi level it is lowest (0.29) at +0.05 eV."]}, "run_times": {"this_property": ["Our DFT code, r²SCAN single point with density of states (9 atoms, 486 k-points, 3,072-point k-mesh for the density of states): 49 s on 16 vCPUs (AMD EPYC)."]}}